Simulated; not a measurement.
{"formula": "Ba2Ca2Sb2S", "space_group": "I4/mmm", "property": "Seebeck coefficient against doping and temperature", "of": {"carriers": "electrons"}, "method": {"name": "Boltzmann equation at a constant relaxation time, on r²SCAN's bands with spin–orbit coupling and without rVV10", "program": "The DFT code and BoltzTraP2 26.3.1", "known_error": "In our tests on 18 doped crystals with gaps under 1 eV in r²SCAN, it missed 76 measured coefficients by 24 μV/K in the median, and nine in ten by under 100. Our checks add no k-points between the lines that a note describes, so a value can occasionally be off by several times what they show, above all where many bands cross near an edge, as in a supercell."}, "notes": ["Each mass is that of one parabolic band with as many electrons and the same conductivity or Seebeck coefficient. Those are of the electrons alone, and count the undoped crystal's own among them.", "The values without an axis are for grains of all orientations side by side.", "While one sign of carrier conducts, the coefficient depends on how the relaxation time changes with energy, and not on its length. The second set of values has scattering in proportion to the density of states, which in doped crystals missed measurements by more, nearly always falling short, and sometimes had the wrong sign.", "The highest power factor is sought among the dopings of 10¹⁷ to 10²¹ per cm³ that give the coefficient the carriers' own sign, and leave the Fermi level within 0.5 eV of the gap.", "Doping only moves the Fermi level in the static crystal's bands, which is crude at 10²¹ per cm³. Phonon drag and polarons are left out, and whether the crystal can be so doped or so heated isn't calculated.", "The remaining notes are on the crystal's structure and ground state.", "Without spin–orbit coupling, a narrow gap in r²SCAN+rVV10 of a compound of Sb, Te, Hg or Tl can be too wide as well as too narrow.", "With spin–orbit coupling a gap in r²SCAN+rVV10 is usually too narrow, so it needn't be nearer the real one than the gap without."], "caution": "Some of these results are doubtful; see the notes after them.", "values": {"net_doping_per_cm3": [1e+18, 1e+19, 1e+20, 1e+21], "seebeck_coefficient_microvolt_per_K": {"300 K": [-353, -170, -54, null], "600 K": [-450, -258, -103, null], "900 K": [-332, -315, -147, null]}, "seebeck_coefficient_with_scattering_by_density_of_states_microvolt_per_K": {"300 K": [-300, -120, -11, null], "600 K": [-386, -195, -43, null], "900 K": [-364, -245, -77, null]}, "seebeck_coefficient_by_axis_microvolt_per_K": {"a": {"300 K": [-353, -170, -55, null], "600 K": [-451, -260, -106, null], "900 K": [-351, -318, -149, null]}, "c": {"300 K": [-354, -169, -26, null], "600 K": [-429, -236, -47, null], "900 K": [-107, -270, -96, null]}}, "conductivity_over_relaxation_time_1e18_per_ohm_m_s": {"300 K": [0.1, 0.97, 7.3, null], "600 K": [0.087, 0.84, 6.7, null], "900 K": [0.11, 0.72, 6.1, null]}, "conductivity_over_relaxation_time_by_axis_1e18_per_ohm_m_s": {"a": {"300 K": [0.14, 1.3, 10, null], "600 K": [0.12, 1.2, 9.6, null], "900 K": [0.16, 1.0, 8.7, null]}, "c": {"300 K": [0.022, 0.22, 1.4, null], "600 K": [0.018, 0.17, 1.1, null], "900 K": [0.025, 0.13, 0.85, null]}}, "undoped_seebeck_coefficient_microvolt_per_K": {"300 K": -85, "600 K": -113, "900 K": -108}, "undoped_seebeck_coefficient_with_scattering_by_density_of_states_microvolt_per_K": {"300 K": -480, "600 K": -388, "900 K": -300}, "undoped_seebeck_coefficient_by_axis_microvolt_per_K": {"a": {"300 K": -96, "600 K": -151, "900 K": -144}, "c": {"300 K": null, "600 K": 217, "900 K": 211}}, "undoped_conductivity_over_relaxation_time_1e18_per_ohm_m_s": {"300 K": 1.9e-06, "600 K": 0.0046, "900 K": 0.079}, "undoped_conductivity_over_relaxation_time_by_axis_1e18_per_ohm_m_s": {"a": {"300 K": 2.6e-06, "600 K": 0.0063, "900 K": 0.11}, "c": {"300 K": 4.4e-07, "600 K": 0.0014, "900 K": 0.024}}, "undoped_carriers_of_each_sign_per_cm3": {"300 K": 10000000000000.0, "600 K": 3.2e+16, "900 K": 6.8e+17}, "fermi_level_above_the_conduction_band_bottom_eV": {"300 K": [-0.04, 0.03, 0.19, null], "600 K": [-0.14, -0.02, 0.17, null], "900 K": [-0.25, -0.09, 0.14, null]}, "conductivity_mass_in_electron_masses": {"300 K": [0.28, 0.29, 0.38, null], "600 K": [0.33, 0.33, 0.42, null], "900 K": [0.38, 0.39, 0.47, null]}, "seebeck_mass_in_electron_masses": {"300 K": [0.33, 0.34, 0.39, null], "600 K": [0.36, 0.36, 0.4, null], "900 K": [0.39, 0.39, 0.42, null]}, "highest_power_factor_over_relaxation_time_1e10_W_per_m_K2_s": {"300 K": 2.9, "600 K": 7.6, "900 K": null}, "doping_at_that_power_factor_per_cm3": {"300 K": 2e+19, "600 K": 5e+19, "900 K": null}, "seebeck_coefficient_at_that_power_factor_microvolt_per_K": {"300 K": -134, "600 K": -142, "900 K": null}, "with_a_coefficient_of_at_least_100_microvolt_per_K": {"highest_power_factor_over_relaxation_time_1e10_W_per_m_K2_s": {"900 K": 13}, "doping_at_that_power_factor_per_cm3": {"900 K": 1e+20}, "seebeck_coefficient_at_that_power_factor_microvolt_per_K": {"900 K": -144}}, "gap_of_these_bands_eV": 0.7}, "structure": {"cell": {"a": 5.221, "c": 17.949}, "sites": [["Ba", "4e", 0, 0, 0.1742], ["Ca", "4c", 0, 0.5, 0], ["Sb", "4e", 0, 0, 0.3738], ["S", "2a", 0, 0, 0]], "relaxed_in": "r²SCAN+rVV10", "starting_structure": "a calculated one from the Alexandria database"}, "ground_state": {"method": "r²SCAN+rVV10", "program": "dft", "energy_above_hull_meV_per_atom": 0, "magnetic_order": "none"}, "notes_on_the_results": {"notes": ["The undoped crystal's own electrons and holes change the coefficient by 10 μV/K or more up to 10¹⁸ per cm³ at 900 K, and the second set's often at heavier doping and lower temperature too. Those values hang on the gap, and on giving electrons and holes the same relaxation time. r²SCAN usually makes a gap too narrow. HSE06 gives these bands a gap of 0.88 eV.", "The bands have a gap of 0.70 eV, against a gap of 0.88 eV without spin–orbit coupling.", "Within 0.3 eV of their bottom, the conduction bands have minima at the zone-boundary point k = (0, 0, 1) (one valley). Here k is in the reciprocal axes of the conventional cell. Valleys with a barrier of under 15 meV between them count as one. Where two bands cross, the interpolation can make the crossing look like a valley.", "The sums count the calculated bands' states within 1.2 eV of the band edges, with BoltzTraP2's limit on the Fermi function's argument (fd._FD_XMAX) set to 60. For the second set, our script finds the mean squared velocity at each energy in bins of 0.005 meV, on up to eight randomly shifted k-meshes.", "BoltzTraP2 interpolated the bands from 176 k-points that symmetry leaves distinct, and misses further points near the edges by about 1 meV. The crystal's lattice planes lie up to 9.0 Å apart, so each k-point near a band edge was put on a line of 12 across the zone, at right angles to those planes. As a check, the sums were repeated with lines of half as many, and with a Fourier series that is smoother from one line to the next, each time with other random shifts. That changes the given tables of Seebeck coefficients and conductivities by 5% or less, with a coefficient's size taken as at least 86 μV/K and at most 500. Any that it changes by over 5%, or doesn't give, is null, as is an axis's coefficient wherever its conductivity is. So is any mass or power factor that rests on one, or itself changes by over 10%, or whose best doping isn't settled.", "The undoped values hang on the gap, and the coefficient above all on the assumption that electrons and holes have the same relaxation time. At 300 and 600 K they hold only for a perfect crystal, since a real one's defects can outnumber so few carriers.", "A Seebeck coefficient is also null where the Fermi level would lie over 0.5 eV beyond the gap, which wasn't calculated."]}, "run_times": {"this_property": ["r²SCAN single point, 2 runs (7 atoms): 6 s (36 k-points) and 8 s (147 k-points) on 4 vCPUs (AMD EPYC).", "r²SCAN single point with band energies, 2 runs (7 atoms, 100 k-points): 13 s (bands at 10 k-points) and 20 s (bands at 61 k-points) on 4 vCPUs (AMD EPYC).", "r²SCAN+SOC single point with band energies, 4 runs (7 atoms, 72 k-points): from 5 s (bands at 11 k-points) to 17 s (bands at 37 k-points) on 16 vCPUs, summing to 43 s.", "r²SCAN+SOC single point with band energies (7 atoms, 72 k-points, bands at 113 k-points): 2.5 min on 4 vCPUs (Intel Xeon).", "BoltzTraP2, band interpolation and Boltzmann transport, 3 runs (7 atoms, 9 bands): from 12 s to 18 s (both of those: 176 irreducible k-points) on 4 vCPUs (AMD EPYC), summing to 47 s.", "BoltzTraP2, band interpolation and search for valleys (7 atoms, 9 bands, 69 irreducible k-points): 3 s on 4 vCPUs (Intel Xeon).", "Together these used 28 vCPU-minutes."]}}